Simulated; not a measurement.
{"formula": "Sr4SeS3", "space_group": "P4/mmm", "property": "relaxed structure and formation energy", "method": {"name": "r²SCAN+rVV10", "program": "dft", "known_error": "On compounds with a large volume per atom in our tests, it missed measured formation enthalpies by 0.06 eV per atom and volumes by 1.7% on average. Its competing phases and elements may have used one too. Put on one zero, their energies agreed within 0.13 meV per atom in nine of ten, but about one magnetic run in fifty ended in another state."}, "notes": ["A learned potential took the relaxation's first steps, and DFT finished it. No distortion of lower symmetry was looked for, except any that an order of spins or orbitals brings, so the crystal may be unstable against one.", "The hull is built from a list of measured and predicted phases of these elements, in the same method. Most of those were relaxed by a learned potential and then loosely by DFT, which in a few left the potential's cell as it was.", "A label such as Sr1 counts that element's sites, in the structure's order.", "The formation energy is relative to fcc Sr (ferromagnetic in r²SCAN+rVV10, unlike the real metal; the moments lower that metal by about 8 meV per Sr atom), trigonal Se and orthorhombic S₈.", "The gap in r²SCAN+rVV10 is typically 20 to 30% too narrow, by our tests."], "structure": {"cell": {"a": 4.297, "c": 12.145}, "sites": [["Sr", "1a", 0, 0, 0], ["Sr", "1b", 0, 0, 0.5], ["Sr", "2h", 0.5, 0.5, 0.2545], ["Se", "1c", 0.5, 0.5, 0], ["S", "1d", 0.5, 0.5, 0.5], ["S", "2g", 0, 0, 0.2519]], "relaxed_in": "r²SCAN+rVV10", "before_relaxation": {"source": "a calculated one from the Open Quantum Materials Database", "space_group": "P4/mmm", "cell": {"a": 4.324, "c": 12.205}, "sites": [["Sr", "1a", 0, 0, 0], ["Sr", "1b", 0, 0, 0.5], ["Sr", "2h", 0.5, 0.5, 0.2553], ["Se", "1c", 0.5, 0.5, 0], ["S", "1d", 0.5, 0.5, 0.5], ["S", "2g", 0, 0, 0.2524]]}}, "values": {"formation_energy_eV_per_atom": -2.455, "energy_above_hull_meV_per_atom": 9, "cohesive_energy_eV_per_atom": 4.92, "band_gap_eV": 2.72, "gap_is_direct": true, "least_direct_gap_eV": 2.72, "density_g_per_cm3": 3.89, "volume_Å3_per_atom": 28.03, "magnetic_order": "none", "dimensions_of_bonding": 3, "is_polar": false, "nearest_neighbours_Å": {"Sr–S": 2.98, "Sr–Se": 3.04}, "neighbours": {"Sr1": "4 Se at 3.04 Å and 2 S at 3.06 Å [SrSe₄S₂ octahedron]", "Sr2": "6 S (2 at 3.01 and 4 at 3.04 Å) [SrS₆ octahedron]", "Sr3": "5 S (1 at 2.98 and 4 at 3.04 Å) and 1 Se at 3.09 Å [SrS₅Se octahedron]", "Se": "6 Sr (4 at 3.04 and 2 at 3.09 Å)", "S1": "6 Sr (2 at 2.98 and 4 at 3.04 Å)", "S2": "6 Sr (1 at 3.01, 4 at 3.04 and 1 at 3.06 Å)"}, "lowest_mixture_of_other_formulas": [{"formula": "SrS", "space_group": "Fm-3m", "share_of_atoms": 0.75, "formation_energy_eV_per_atom": -2.489, "structure_is_from": "the Materials Project"}, {"formula": "SrSe", "space_group": "Fm-3m", "share_of_atoms": 0.25, "formation_energy_eV_per_atom": -2.388, "structure_is_from": "the Materials Project"}], "energy_above_that_mixture_meV_per_atom": 9}, "notes_on_the_results": {"notes": ["Through its 4 Se and 2 S, Sr1 shares edges with 12 Sr, and corners with 6 Sr (Sr–S/Se–Sr 180°). Through its 6 S, Sr2 shares edges with 12 Sr, and corners with 6 Sr (Sr–S–Sr 180°). Through its 1 Se and 5 S, Sr3 shares edges with 12 Sr, and corners with 6 Sr (Sr–S/Se–Sr 179 to 180°).", "Another structure of this formula, one from the Materials Project in space group C2/m, lies 3 meV per atom below the crystal, which counts as a tie, and has nearly the same volume.", "No moments survive from a start with parallel spins.", "The band gap is direct, at Γ."]}, "run_times": {"relaxation_and_ground_state": ["The learned potential PET-MAD, first guess at the structure, which DFT may not use (8 atoms): 17 s on 4 vCPUs (AMD EPYC).", "r²SCAN+rVV10 single point, 2 runs (8 atoms): 10 s (36 k-points, spin-polarised) and 12 s (243 k-points) on 4 vCPUs (AMD EPYC).", "r²SCAN+rVV10 relaxation (8 atoms, 36 k-points, 5 steps): 15 s on 4 vCPUs (AMD EPYC).", "r²SCAN+rVV10 single point with band energies, 2 runs (8 atoms, 50 k-points): 8 s (bands at 8 k-points) and 12 s (bands at 40 k-points) on 4 vCPUs (AMD EPYC).", "Together these used 4.9 vCPU-minutes."]}}